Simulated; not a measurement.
{"title": "Ligand exchange on a hydrogen-ended face, on Ge(100)-(2×1), with one H on each dimer atom: SiH(NMe₂)₃ binds at Ge–H and loses NMe₂ as HNMe₂", "sort": "ligand exchange on a hydrogen-ended face", "process": "Steps of this sort occur in a precursor's half-cycle of atomic layer deposition. These molecules and this surface are one of many combinations that were calculated for comparison, and need not be a working process.", "equation": "Ge–H* + SiH(NMe₂)₃ → Ge–SiH(NMe₂)₂* + HNMe₂", "notation": "A star marks what is bound to the surface. NMe₂ is dimethylamido.", "surface": "Ge(100)-(2×1), with one H on each dimer atom", "molecules": ["SiH(NMe₂)₃, tris(dimethylamino)silane (3DMAS)", "HNMe₂, dimethylamine"], "series": [{"series": "on several surfaces: SiH(NMe₂)₃ binds at X–H and loses NMe₂ as HNMe₂", "what_changes": "the surface", "here": "Ge(100)-(2×1), with one H on each dimer atom"}, {"series": "on Ge(100)-(2×1), with one H on each dimer atom: a precursor of Si binds at Ge–H and loses NMe₂ as HNMe₂", "what_changes": "the rest of the precursor", "here": "SiH(NMe₂)₃"}], "method": {"slab": "The slab was cut from the bulk crystal, with 7 atomic layers and an H-capped back. The lowest 2 layers and their H are held. The cell has r²SCAN+rVV10's own lattice constants. For this record DFT relaxed all but the 32 held atoms of the slab's 80 (Ge₅₆H₂₄), in a periodic cell of 11.31 by 11.31 Å at 90° (1.28 nm²) that is 30 Å high.", "dft": "Plane-wave PAW DFT in our DFT code, with a cutoff of 510 eV (around which the plane waves fade out), a 2×2 mesh of k-points shifted from Γ by 0.5 and 0.5 of a step, Gaussian smearing of 0.01 eV and a dipole correction. Each gas is one molecule in a box, at the same cutoff. Structures were converged on r²SCAN+rVV10's own forces, to 0.03 eV/Å unless a doubt says otherwise, by our optimiser, in which a learned potential only chooses the next point. Each energy is then a single point with a search for lower electronic states, magnetic ones included. The values in HSE06-D3(BJ), rev-vdW-DF2, RPBE and ωB97M-V are such single points on r²SCAN+rVV10's structures, and not those methods' own minima or saddles. RPBE has no dispersion term, so can put a state that dispersion binds, as it does a large adsorbed molecule, far too high.", "search": "Paths were searched with the potential PET-MAD (PET-MAD-S 1.6, learned from r²SCAN without spin), with D3(BJ) added. From 2 choices of reacting atoms it relaxed 216 poses with the bonds half made, tried to climb from 28 of them to saddles, and drove the bonds from 20 other starts, and found 18 paths, repeats included. A second learned potential made 138 further searches for saddles and relaxed 200 poses of the adsorbed gas. 4 of the lowest paths were then tried in DFT. The record gives one that runs downhill from the gas if there is one, and otherwise the lowest, preferring those without side reactions. Each saddle has a negative curvature in DFT, and was followed down on both sides. A lower path, or another reaction altogether, may exist. Any barrier between the gas and the path's start wasn't searched for in DFT.", "zero_point_terms": "They are harmonic, from the vibrations of 19 atoms at and around the reacting bonds, with all the others held. Each is for r²SCAN+rVV10's own states, and needn't suit a method whose value is between others. None is given for a value whose free molecule isn't wholly among those atoms.", "warnings": "The optimiser's points go through the program's interface for dynamics, which can warn of a trajectory's energy whenever the search jumps to an unrelated structure. A real change of electronic state at a given structure shows against its single point, and is then listed as a doubt."}, "known_errors": ["This sort of step hasn't been checked against measurements. Where 17 of our saddles' energies from the gas were set against experiments, mostly for small molecules on silicon and metals, r²SCAN+rVV10 was off by 0.38 eV on average (70% of their mean size), and too low in 16. On the same structures the error was 0.30 eV (55%) in rev-vdW-DF2, 0.28 eV (51%) in RPBE.", "In 97 random steps of this kind, searched with one potential, a second search with twice the tries found a path more than 0.1 eV lower, or one with no barrier, in 16, where barriers averaged 0.9 eV. Three slower ones hadn't ended, and neither search can find a mechanism that wasn't among its routes.", "On our structures, mostly of non-metals, VASP's single points repeated 133 of r²SCAN+rVV10's barriers to 0.008 eV on average (1% of their mean size), and 159 reaction energies to 0.012 eV (1%). A finer k-mesh moved such values by under 0.01 eV on average (under 1%), and by 0.17 eV at most.", "Energies are electronic ones, extrapolated to no smearing, with no zero-point, thermal or entropy terms and no spin–orbit coupling. They hold for this slab and coverage, and the slab's size wasn't varied for this case."], "doubts": ["Some of these results are doubtful; see the notes after them."], "reacting_bonds": {"site_and_mechanism": "at a GeH bonded to three Ge, with that group's own hydrogen", "bonds_to_form": ["H74–N93", "Si81–Ge50"], "bonds_to_break": ["Ge50–H74"], "bonds_free_to_break_or_stay": ["Si81–N93"]}, "outcome": "Two saddles were found on the path.", "values": [{"quantity": "barrier", "definition": "The energy of saddle 2 less that of the path's start. It's the path's largest rise from a minimum to a later saddle.", "eV": {"r²SCAN+rVV10": 0.76, "HSE06-D3(BJ)": 0.74, "rev-vdW-DF2": 0.69, "RPBE": 0.96, "ωB97M-V": 0.91}, "agreement": "The slab's 4 methods with dispersion span 0.22 eV, or 29% of r²SCAN+rVV10's value.", "zero_point_term_to_add_eV": {"r²SCAN+rVV10": 0.14}}, {"quantity": "saddle's energy from the gas", "definition": "The energy of saddle 2 less that of the reactants apart. It's negative where the saddle lies below the gas's level.", "eV": {"r²SCAN+rVV10": 0.19, "HSE06-D3(BJ)": 0.04, "rev-vdW-DF2": 0.17, "RPBE": 1.41, "ωB97M-V": 0.22}, "agreement": "The slab's 4 methods with dispersion agree on the sign, and span 0.18 eV, or 95% of r²SCAN+rVV10's value. RPBE, without dispersion, has the same sign as r²SCAN+rVV10."}, {"quantity": "reverse barrier", "definition": "The energy of saddle 2 less that of the path's end. It's the largest such rise on the way back from the path's end.", "eV": {"r²SCAN+rVV10": 0.19, "HSE06-D3(BJ)": 0.23, "rev-vdW-DF2": 0.15, "RPBE": 0.19, "ωB97M-V": 0.26}, "agreement": "The slab's 4 methods with dispersion span 0.11 eV, or 58% of r²SCAN+rVV10's value.", "zero_point_term_to_add_eV": {"r²SCAN+rVV10": 0.04}}, {"quantity": "largest rise", "definition": "Each method's own largest rise from one state to a later one, between the reactants and the products, among the states that it calculated. In r²SCAN+rVV10 it's from the path's start to saddle 2.", "eV": {"r²SCAN+rVV10": 0.76, "HSE06-D3(BJ)": 0.74, "rev-vdW-DF2": 0.69, "RPBE": 1.41, "ωB97M-V": 0.91}, "agreement": "The slab's 4 methods with dispersion span 0.22 eV, or 29% of r²SCAN+rVV10's value.", "zero_point_term_to_add_eV": {"r²SCAN+rVV10": 0.14}}, {"quantity": "adsorption energy", "definition": "The energy of the path's start less that of the reactants apart. It's negative where the gas binds, before it reacts. Only places near the reacting sites were searched.", "eV": {"r²SCAN+rVV10": -0.57, "HSE06-D3(BJ)": -0.7, "rev-vdW-DF2": -0.51, "RPBE": 0.44, "ωB97M-V": -0.69}, "agreement": "The slab's 4 methods with dispersion agree on the sign, and span 0.19 eV, or 33% of r²SCAN+rVV10's value. RPBE, without dispersion, has the opposite sign to r²SCAN+rVV10."}, {"quantity": "reaction energy", "definition": "The energy of the products apart less that of the reactants apart. It's negative where the step releases energy. The surface after was relaxed from this path's end, and may not be in its lowest form.", "eV": {"r²SCAN+rVV10": -0.06, "HSE06-D3(BJ)": -0.31, "rev-vdW-DF2": -0.08, "RPBE": 0.52, "ωB97M-V": -0.12}, "agreement": "The slab's 4 methods with dispersion agree on the sign, and span 0.25 eV. RPBE, without dispersion, has the opposite sign to r²SCAN+rVV10."}, {"quantity": "reaction energy before anything leaves", "definition": "The energy of the path's end less that of the reactants apart.", "eV": {"r²SCAN+rVV10": 0.0, "HSE06-D3(BJ)": -0.19, "rev-vdW-DF2": 0.02, "RPBE": 1.21, "ωB97M-V": -0.03}, "agreement": "The slab's 4 methods with dispersion lie on both sides of zero, and span 0.21 eV."}, {"quantity": "desorption energy of what leaves", "definition": "The energy of the products apart less that of the path's end. It includes the surface's relaxation afterwards, and no barrier to it was searched for.", "eV": {"r²SCAN+rVV10": -0.06, "HSE06-D3(BJ)": -0.13, "rev-vdW-DF2": -0.1, "RPBE": -0.69, "ωB97M-V": -0.09}, "agreement": "The slab's 4 methods with dispersion agree on the sign, and span 0.07 eV. RPBE, without dispersion, has the same sign as r²SCAN+rVV10.", "zero_point_term_to_add_eV": {"r²SCAN+rVV10": -0.04}}], "notes": ["A separate search over sites and conformers found no product of this equation alone that lies more than 0.05 eV below this path's.", "No rate is given, since the barrier or the vibrations that were calculated don't support one."], "states": {"about": "All of these are r²SCAN+rVV10's, unless a key names another method. An atom's number is its place in the cell, and a bonded neighbour is any atom within about 1.3 times the sum of the covalent radii, which at a saddle can be a mere contact. Energies count from the surface before the step, with any arriving gas far away. An imaginary wavenumber is from DFT's curvature along a direction that the optimiser's model gave, so its size is a lower limit. Stiff vibrations are the harmonic ones above 1300 cm⁻¹, of the atoms around the reacting bonds alone. Bader's charges are left out where their basins were doubtful, and on a slab with covalent bonds between like atoms, where their signs can mislead. Löwdin's are on another scale, and are too positive by the electrons that their orbitals miss, as their mean shows. A slab's gap and edges are those of the whole thin slab at its k-points, surface states and underside included, so they aren't the material's own. Those points omit Γ, so they can overstate even the slab's gap, and serve only to compare states. Where a molecule has no bound empty level, its LUMO is a state of its box. The dipole is the whole cell's, and is positive where its positive end is on top.", "in_order": [{"state": "the surface before the step", "is": "a minimum", "lengths_Å": {"Ge50–H74": 1.54}, "stiff_vibrations_per_cm": [2048, 2056], "bonded_neighbours_Å": {"Ge50": "H74 1.54, Ge42 2.45, Ge47 2.45, Ge53 2.50", "H74": "Ge50 1.54"}, "loewdin_charges_e": {"Ge50": 0.1, "H74": -0.02, "mean of all atoms": 0.03}, "gap_eV": {"r²SCAN+rVV10": 1.39, "HSE06-D3(BJ)": 1.79}, "band_edges_from_the_vacuum_eV": {"r²SCAN+rVV10": {"highest_filled": -4.93, "lowest_empty": -3.54}, "HSE06-D3(BJ)": {"highest_filled": -5.11, "lowest_empty": -3.32}}, "dipole_e_Å": -0.01}, {"state": "the arriving gas", "is": "a molecule of SiC₆H₁₉N₃", "lengths_Å": {"Si81–N93": 1.72}, "bonded_neighbours_Å": {"Si81": "H82 1.49, N84 1.71, N102 1.72, N93 1.72", "N93": "C94 1.45, C92 1.45, Si81 1.72"}, "loewdin_charges_e": {"Si81": 1.31, "N93": -0.49, "mean of all atoms": 0.04}, "homo_lumo_gap_eV": {"r²SCAN+rVV10": 4.7, "HSE06-D3(BJ)": 5.08}}, {"state": "the path's start", "is": "a minimum", "energy_eV": -0.57, "lengths_Å": {"H74–N93": 2.57, "Si81–Ge50": 4.11, "Ge50–H74": 1.53, "Si81–N93": 1.71}, "bonded_neighbours_Å": {"Ge50": "H74 1.53, Ge42 2.44, Ge47 2.45, Ge53 2.49", "H74": "Ge50 1.53", "Si81": "H82 1.49, N84 1.71, N93 1.71, N102 1.72", "N93": "C94 1.45, C92 1.45, Si81 1.71"}, "loewdin_charges_e": {"Ge50": 0.09, "H74": -0.03, "Si81": 1.3, "N93": -0.47, "mean of all atoms": 0.03}, "gap_eV": {"r²SCAN+rVV10": 1.39, "HSE06-D3(BJ)": 1.79}, "dipole_e_Å": 0.22}, {"state": "saddle 1", "is": "a saddle", "energy_eV": -0.16, "lengths_Å": {"H74–N93": 1.31, "Si81–Ge50": 4.06, "Ge50–H74": 1.84, "Si81–N93": 1.8}, "angles_deg": {"Ge50–H74–N93": 171, "Si81–N93–H74": 106, "H74–Ge50–Si81": 24, "N93–Si81–Ge50": 47}, "imaginary_wavenumber_per_cm": 715, "bonded_neighbours_Å": {"Ge50": "H74 1.84, Ge42 2.46, Ge47 2.47, Ge53 2.52", "H74": "N93 1.31, Ge50 1.84", "Si81": "H82 1.48, N102 1.70, N84 1.70, N93 1.80", "N93": "H74 1.31, C94 1.47, C92 1.47, Si81 1.80"}, "loewdin_charges_e": {"Ge50": -0.18, "H74": 0.15, "Si81": 1.31, "N93": -0.37, "mean of all atoms": 0.03}, "gap_eV": {"r²SCAN+rVV10": 1.36, "HSE06-D3(BJ)": 1.76}, "dipole_e_Å": 1.09}, {"state": "intermediate 1", "is": "a minimum", "energy_eV": -0.18, "lengths_Å": {"H74–N93": 1.14, "Si81–Ge50": 4.08, "Ge50–H74": 2.04, "Si81–N93": 1.83}}, {"state": "saddle 2", "is": "a saddle", "energy_eV": 0.19, "lengths_Å": {"H74–N93": 1.02, "Si81–Ge50": 2.7, "Ge50–H74": 2.54, "Si81–N93": 2.05}, "angles_deg": {"Ge50–H74–N93": 115, "Si81–N93–H74": 102, "H74–Ge50–Si81": 56, "N93–Si81–Ge50": 81}, "imaginary_wavenumber_per_cm": 56, "bonded_neighbours_Å": {"Ge50": "Ge47 2.47, Ge42 2.49, Ge53 2.52, Si81 2.70", "H74": "N93 1.02", "Si81": "H82 1.50, N102 1.71, N84 1.74, N93 2.05, Ge50 2.70", "N93": "H74 1.02, C92 1.48, C94 1.48, Si81 2.05"}, "loewdin_charges_e": {"Ge50": -0.2, "H74": 0.32, "Si81": 1.12, "N93": -0.3, "mean of all atoms": 0.03}, "gap_eV": {"r²SCAN+rVV10": 1.38, "HSE06-D3(BJ)": 1.78}, "dipole_e_Å": 0.87}, {"state": "the path's end", "is": "a minimum", "energy_eV": 0.0, "lengths_Å": {"H74–N93": 1.01, "Si81–Ge50": 2.44, "Ge50–H74": 3.02, "Si81–N93": 3.23}, "bonded_neighbours_Å": {"Ge50": "Si81 2.44, Ge47 2.49, Ge42 2.50, Ge53 2.50", "H74": "N93 1.01", "Si81": "H82 1.50, N102 1.70, N84 1.71, Ge50 2.44", "N93": "H74 1.01, C92 1.45, C94 1.45"}, "loewdin_charges_e": {"Ge50": -0.1, "H74": 0.29, "Si81": 1.01, "N93": -0.38, "mean of all atoms": 0.03}, "gap_eV": {"r²SCAN+rVV10": 1.4, "HSE06-D3(BJ)": 1.79}, "dipole_e_Å": 0.42}, {"state": "the surface after the step", "is": "a minimum", "lengths_Å": {"Si81–Ge50": 2.39}, "stiff_vibrations_per_cm": [2037, 2212], "bonded_neighbours_Å": {"Ge50": "Si81 2.39, Ge42 2.45, Ge47 2.46, Ge53 2.51", "Si81": "H82 1.48, N84 1.72, N102 1.72, Ge50 2.39"}, "loewdin_charges_e": {"Ge50": -0.07, "Si81": 1.0, "mean of all atoms": 0.03}, "gap_eV": {"r²SCAN+rVV10": 1.38, "HSE06-D3(BJ)": 1.78}, "band_edges_from_the_vacuum_eV": {"r²SCAN+rVV10": {"highest_filled": -4.48, "lowest_empty": -3.1}, "HSE06-D3(BJ)": {"highest_filled": -4.69, "lowest_empty": -2.9}}, "dipole_e_Å": 0.31}, {"state": "the leaving gas", "is": "a molecule of C₂H₇N", "lengths_Å": {"H74–N93": 1.01}, "bonded_neighbours_Å": {"H74": "N93 1.01", "N93": "H74 1.01, C94 1.45, C92 1.45"}, "loewdin_charges_e": {"H74": 0.31, "N93": -0.41, "mean of all atoms": 0.04}, "homo_lumo_gap_eV": {"r²SCAN+rVV10": 5.15, "HSE06-D3(BJ)": 5.6}}]}, "structures": {"about": "Positions in Å of the reacting groups and the atoms that hold them, with the vacuum along +z. The slab is periodic in its plane, so two bonded atoms may be printed a cell apart. The minima and saddles are r²SCAN+rVV10's.", "the path's start": "Ge42 7.15 6.99 13.98; Ge47 9.98 9.82 14.02; Ge50 9.00 7.94 15.26; Ge53 10.78 6.19 15.26; H74 8.57 8.28 16.69; Si81 10.17 9.57 18.85; H82 10.90 8.88 17.75; C83 12.76 9.80 19.81; N84 11.35 9.70 20.08; C85 10.99 10.04 21.44; H86 13.15 10.82 19.94; H87 12.97 9.50 18.78; H88 13.34 9.14 20.47; H89 9.91 9.91 21.59; H90 11.24 11.08 21.70; H91 11.51 9.39 22.16; C92 8.95 7.14 19.21; N93 8.82 8.58 19.23; C94 7.55 9.03 19.75; H95 9.90 6.85 18.76; H96 8.15 6.68 18.61; H97 8.91 6.70 20.22; H98 6.72 8.69 19.12; H99 7.53 10.12 19.80; H100 7.37 8.64 20.77; C101 10.18 12.36 18.81; N102 9.53 11.12 18.46; C103 8.46 11.30 17.50; H104 11.01 12.18 19.49; H105 9.47 13.04 19.31; H106 10.56 12.89 17.93; H107 8.84 11.69 16.54; H108 7.94 10.36 17.31; H109 7.72 12.03 17.87", "saddle 1": "Ge42 7.20 7.03 13.99; Ge47 9.95 9.76 14.02; Ge50 8.94 8.00 15.43; Ge53 10.73 6.23 15.26; H74 8.64 8.40 17.20; Si81 9.77 9.63 19.06; H82 10.98 9.00 18.48; C83 11.10 8.93 21.40; N84 10.01 9.62 20.75; C85 9.06 10.22 21.67; H86 11.67 9.61 22.04; H87 11.78 8.51 20.66; H88 10.73 8.11 22.03; H89 8.28 10.75 21.12; H90 9.56 10.95 22.32; H91 8.59 9.47 22.31; C92 8.76 7.10 18.88; N93 8.49 8.50 18.50; C94 7.07 8.83 18.70; H95 9.80 6.85 18.67; H96 8.13 6.44 18.29; H97 8.55 6.95 19.94; H98 6.47 8.28 17.97; H99 6.91 9.90 18.56; H100 6.75 8.55 19.70; C101 9.83 12.38 19.12; N102 9.27 11.17 18.54; C103 8.57 11.44 17.30; H104 10.38 12.15 20.04; H105 9.03 13.09 19.36; H106 10.52 12.86 18.42; H107 9.23 11.95 16.58; H108 8.23 10.52 16.82; H109 7.71 12.09 17.47", "saddle 2": "Ge42 7.21 7.04 14.04; Ge47 9.97 9.77 14.04; Ge50 9.01 7.99 15.47; Ge53 10.77 6.20 15.22; H74 7.51 7.33 17.41; Si81 9.58 8.52 18.06; H82 10.89 8.36 17.34; C83 11.57 7.46 19.72; N84 10.30 8.15 19.60; C85 9.73 8.47 20.89; H86 12.29 8.05 20.30; H87 11.99 7.28 18.73; H88 11.46 6.49 20.23; H89 8.86 9.11 20.78; H90 10.47 9.01 21.51; H91 9.44 7.57 21.46; C92 8.42 5.90 18.52; N93 7.96 7.30 18.32; C94 6.96 7.68 19.34; H95 9.08 5.62 17.70; H96 7.57 5.22 18.54; H97 8.97 5.85 19.46; H98 6.05 7.08 19.20; H99 6.73 8.74 19.24; H100 7.36 7.49 20.33; C101 9.60 11.13 18.94; N102 8.88 10.07 18.24; C103 7.77 10.59 17.48; H104 10.49 10.74 19.43; H105 8.96 11.60 19.70; H106 9.91 11.92 18.24; H107 8.10 11.28 16.69; H108 7.21 9.79 16.99; H109 7.08 11.14 18.13", "the path's end": "Ge42 7.17 7.02 14.10; Ge47 9.97 9.76 14.05; Ge50 9.06 7.92 15.46; Ge53 10.81 6.15 15.24; H74 6.79 7.19 17.30; Si81 9.78 8.72 17.65; H82 11.19 8.78 17.14; C83 11.14 7.08 19.43; N84 10.03 7.97 19.16; C85 9.17 8.18 20.30; H86 11.69 7.41 20.32; H87 11.84 7.08 18.59; H88 10.81 6.05 19.60; H89 8.32 8.79 20.02; H90 9.72 8.68 21.11; H91 8.79 7.24 20.71; C92 7.73 5.80 18.44; N93 7.06 7.08 18.27; C94 5.88 7.20 19.11; H95 8.56 5.72 17.73; H96 7.06 4.94 18.30; H97 8.14 5.74 19.45; H98 5.16 6.37 18.96; H99 5.37 8.14 18.90; H100 6.18 7.19 20.16; C101 9.63 11.18 18.86; N102 9.05 10.24 17.91; C103 7.84 10.72 17.31; H104 10.55 10.78 19.28; H105 8.94 11.38 19.69; H106 9.86 12.13 18.38; H107 8.00 11.63 16.73; H108 7.41 9.96 16.65; H109 7.08 10.95 18.08"}, "notes_on_the_results": {"doubts": ["The products apart lie below the path's end, so the surface or the molecule has rearranged, and the desorption energy is no plain binding energy."]}, "run_times": ["search for the step's paths with the learned potential PET-MAD and D3(BJ) (109 atoms): 3,886 s on 16 vCPUs (AMD EPYC).", "first guesses at the step's saddles with the learned potential PET-MAD and D3(BJ) (109 atoms): 445 s on 16 vCPUs (AMD EPYC).", "searches for saddles and their ends with a learned potential, and not DFT, 3 runs (109 atoms): 10 to 206 s each on one shared H100.", "turning groups about their bonds, with no energies: 4 s on 4 vCPUs (AMD EPYC).", "relaxations with a learned potential, and not DFT, 2 runs (99 to 109 atoms): 12 to 68 s each on one shared H100.", "checks of the proposed structures with the learned potential PET-MAD and D3(BJ), 2 runs (109 atoms): 59 to 273 s each on 8 vCPUs (AMD EPYC).", "r²SCAN+rVV10 relaxation in our DFT code, with the learned potential PET-MAD choosing the steps, 10 runs (80 to 109 atoms): 62 to 360 s each on 16 vCPUs (AMD EPYC, Intel Xeon).", "r²SCAN+rVV10 single point in our DFT code, with a search for lower electronic states, 15 runs (80 to 109 atoms): 122 to 560 s each on 16 vCPUs (AMD EPYC, Intel Xeon, Intel Xeon 6975P-C).", "r²SCAN+rVV10 relaxation of a molecule in our DFT code, with the learned potential PET-MAD choosing the steps, 3 runs (10 to 29 atoms): 18 to 38 s each on 8 vCPUs (AMD EPYC, Intel Xeon).", "r²SCAN+rVV10 single point of a molecule in our DFT code, with a search for lower electronic states, 3 runs (10 to 29 atoms): 16 to 42 s each on 8 vCPUs (AMD EPYC).", "r²SCAN+rVV10 search for saddles and their ends in our DFT code, with the learned potential PET-MAD choosing the steps (109 atoms): 2,850 s on 16 vCPUs (AMD EPYC).", "search for the lowest product with the learned potential PET-MAD and D3(BJ) (109 atoms): 783 s on 16 vCPUs (AMD EPYC).", "rev-vdW-DF2 single point of a molecule in our DFT code, with a search for lower electronic states, 2 runs (10 to 29 atoms): 13 to 35 s each on 8 vCPUs (AMD EPYC).", "RPBE single point of a molecule in our DFT code, with a search for lower electronic states, 2 runs (10 to 29 atoms): 7 to 21 s each on 8 vCPUs (AMD EPYC).", "HSE06-D3(BJ) single point of a molecule in our DFT code, with a search for lower electronic states (29 atoms): 10 s on one H200.", "ωB97M-V single point of a molecule in our DFT code, with a search for lower electronic states (29 atoms): 14 s on one H200.", "HSE06-D3(BJ) single point of a molecule in our DFT code, with a search for lower electronic states (10 atoms): 16 s on 8 vCPUs (AMD EPYC).", "ωB97M-V single point of a molecule in our DFT code, with a search for lower electronic states (10 atoms): 38 s on 8 vCPUs (AMD EPYC).", "rev-vdW-DF2 single point in our DFT code, with a search for lower electronic states (80 atoms): 116 s on 16 vCPUs (Intel Xeon).", "RPBE single point in our DFT code, with a search for lower electronic states (80 atoms): 105 s on 16 vCPUs (AMD EPYC).", "HSE06-D3(BJ) single point in our DFT code, with a search for lower electronic states (80 atoms): 20 s on one H200.", "ωB97M-V single point in our DFT code, with a search for lower electronic states (80 atoms): 57 s on one H100.", "rev-vdW-DF2 single points on 5 structures in our DFT code, with a search for lower electronic states (109 atoms): 905 s on 16 vCPUs (Intel Xeon).", "RPBE single points on 5 structures in our DFT code, with a search for lower electronic states (109 atoms): 601 s on 16 vCPUs (Intel Xeon 6975P-C).", "HSE06-D3(BJ) single points on 5 structures in our DFT code, with a search for lower electronic states (109 atoms): 4,514 s on 16 vCPUs (AMD EPYC).", "ωB97M-V single points on 5 structures in our DFT code, with a search for lower electronic states (109 atoms): 33,713 s on 16 vCPUs (Intel Xeon).", "r²SCAN+rVV10 force constants by finite differences in our DFT code, 6 runs (80 to 109 atoms): 702 to 4,642 s each on 16 vCPUs (AMD EPYC, Intel Xeon).", "r²SCAN+rVV10 force constants by finite differences in our DFT code, 2 runs (10 to 29 atoms): 135 to 869 s each on 8 vCPUs (AMD EPYC, Intel Xeon)."]}